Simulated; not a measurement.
{"formula": "La3MnO6", "space_group": "Cmc2_1", "property": "relaxed structure and formation energy", "method": {"name": "r²SCAN+U (U = 1.7 eV on Mn)", "program": "dft", "known_error": "On oxides and halides with a U in our tests, it missed measured formation enthalpies by 0.03 eV per atom and volumes by 1% on average. Its competing phases and elements may have used any of our builds. Put on one zero, their energies agreed within 0.13 meV per atom in nine of ten, but about one magnetic run in fifty ended in another state."}, "notes": ["A learned potential took the relaxation's first steps, and DFT finished it. No distortion of lower symmetry was looked for, except any that an order of spins or orbitals brings, so the crystal may be unstable against one.", "The hull is built from a list of measured and predicted phases of these elements, in the same method. Most of those were relaxed by a learned potential and then loosely by DFT, which in a few left the potential's cell as it was.", "The energies of the metals with a U, and of O₂, F₂ and Cl₂, each have a shift that is fitted to measured formation enthalpies.", "A label such as La1 counts that element's sites, in the structure's order.", "The formation energy is relative to double hcp La, Mn's fitted energy and O₂'s fitted energy.", "Our list of phases has no other structure of this formula, so none was compared.", "In our tests on oxides, the gap in r²SCAN with a U missed measured ones by 0.5 eV on average, and was about as often too wide as too narrow.", "r²SCAN+U can choose the wrong magnetic order, or give one to a crystal that really has none."], "caution": "Some of these results are doubtful; see the notes after them.", "values": {"formation_energy_eV_per_atom": -3.306, "energy_above_hull_meV_per_atom": 84, "band_gap_eV": 0.97, "gap_is_direct": false, "least_direct_gap_eV": 0.99, "density_g_per_cm3": 5.91, "volume_Å3_per_atom": 15.94, "magnetic_order": "ferromagnetic", "kind_of_order_is_decided_in_this_method": false, "net_moment_μB_per_formula_unit": 4.0, "dimensions_of_bonding": 3, "is_polar": true, "nearest_neighbours_Å": {"Mn–O": 1.84, "La–O": 2.37}, "neighbours": {"La1": "7 O at 2.40 to 2.70 Å", "La2": "7 O (6 at 2.37 to 2.60 and 1 at 2.94 Å)", "Mn": "4 O (1 at 1.84, 1 at 1.90 and 2 at 1.94 Å) [MnO₄, with angles of 96, 98, 110 and 139°]", "O1 and O3": "1 Mn at 1.90 to 1.94 Å and 3 La at 2.38 to 2.70 Å", "O2": "1 Mn at 1.84 Å and 4 La (2 at 2.60 and 2 at 2.94 Å)", "O4": "4 La at 2.37 to 2.43 Å"}, "shortest_distances_of_other_pairs_Å": {"La–Mn": 3.37, "La–La": 3.78}, "lowest_mixture_of_other_formulas": [{"formula": "La2O3", "space_group": "P-3m1", "share_of_atoms": 0.5, "formation_energy_eV_per_atom": -3.771, "structure_is_from": "the Materials Project"}, {"formula": "LaMnO3", "space_group": "Pnma", "share_of_atoms": 0.5, "formation_energy_eV_per_atom": -3.01, "structure_is_from": "the Materials Project"}], "energy_above_that_mixture_meV_per_atom": 84}, "structure": {"cell": {"a": 9.507, "b": 11.722, "c": 5.722}, "sites": [["La", "4a", 0, 0.1054, 0], ["La", "8b", 0.199, 0.3882, 0.0379], ["Mn", "4a", 0, 0.3223, 0.5704], ["O", "4a", 0, 0.2832, 0.2483], ["O", "4a", 0, 0.4515, 0.7546], ["O", "8b", 0.1543, 0.2472, 0.7309], ["O", "8b", 0.1572, 0.0102, 0.2717]], "relaxed_in": "r²SCAN+U (U = 1.7 eV on Mn)", "before_relaxation": {"source": "a calculated one from the Open Quantum Materials Database", "space_group": "Cmc2_1", "cell": {"a": 9.437, "b": 11.635, "c": 5.704}, "sites": [["La", "4a", 0, 0.1055, 0], ["La", "8b", 0.1988, 0.3886, 0.0396], ["Mn", "4a", 0, 0.3243, 0.5696], ["O", "4a", 0, 0.2817, 0.2476], ["O", "4a", 0, 0.4558, 0.7595], ["O", "8b", 0.1554, 0.2472, 0.7339], ["O", "8b", 0.1573, 0.0107, 0.2718]]}}, "notes_on_the_results": {"notes": ["Through its 7 O, La1 shares edges with 8 La and 1 Mn, and corners with 2 La and 1 Mn. Through its 7 O, La2 shares a face with 1 La, edges with 5 La and 1 Mn, and corners with 5 La and 3 Mn. Through its 4 O, Mn shares edges with 3 La, and corners with 7 La.", "The relaxed crystal is itself among the listed phases, one built by analogy with a form of La₃FeO₆.", "The magnetic order is undecided, since the lowest states are too close to rank with confidence.", "The gap depends on the order: in r²SCAN+U and on the same k-points, another state, with opposed spins and no net moment, has a gap that is 0.15 eV wider.", "Occupations of the d shells' natural orbitals, out of 1 for each spin, with U = 1.7 eV on Mn: Mn, majority 1.00 × 2, 0.99, 0.98, 0.47 and minority 0.22, 0.15, 0.14, 0.10, 0.08.", "The electrons with a U may settle in several states, and this is the lowest that a search found in this cell.", "The band gap is indirect, from the zone-boundary point k = (0, 1, 0) to the zone-boundary point k = (0.5, 0.5, 0). Both edges of the gap belong to the majority spin. The least direct gap within one spin lies at the zone-boundary point k = (0, 1, 0). Here k is in the reciprocal axes of the conventional cell."]}, "run_times": {"relaxation_and_ground_state": ["The learned potential PET-OMat, first guess at the structure, which DFT may not use (20 atoms): 8 s on 4 vCPUs (Intel Xeon).", "r²SCAN+U single point, 6 runs (20 atoms, spin-polarised): from 18 s (16 k-points, light settings) to 45 s (64 k-points, light settings) on 4 vCPUs (AMD EPYC), summing to 3.0 min.", "r²SCAN+U single point, 9 runs (spin-polarised): from 14 s (20 atoms, 48 k-points, light settings) to 40 s (40 atoms, 60 k-points) on 16 vCPUs (AMD EPYC), summing to 3.7 min.", "r²SCAN+U search for the lowest filling of the orbitals, 2 runs (20 atoms, 8 k-points, spin-polarised, light settings): 18 to 22 s each on 4 vCPUs (AMD EPYC).", "r²SCAN+U relaxation (20 atoms, 54 k-points, spin-polarised, 7 steps): 36 s on 16 vCPUs (AMD EPYC).", "r²SCAN+U single point with band energies, 2 runs (20 atoms, 120 k-points, spin-polarised): 35 s (bands at 27 k-points) and 67 s (bands at 93 k-points) on 16 vCPUs (AMD EPYC).", "Together these used 1.9 vCPU-hours."]}}